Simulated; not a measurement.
{"formula": "Cr2P3", "space_group": "C2/m", "property": "relaxed structure and formation energy", "method": {"name": "r²SCAN", "program": "dft", "known_error": "On magnetic metals in our tests, it missed measured formation enthalpies by 0.08 eV per atom and volumes by 2% on average. Its competing phases and elements may have used any of our builds. Put on one zero, their energies agreed within 0.13 meV per atom in nine of ten, but about one magnetic run in fifty ended in another state."}, "notes": ["DFT took every step of the relaxation. No distortion of lower symmetry was looked for, except any that an order of spins or orbitals brings, so the crystal may be unstable against one.", "The hull is built from a list of measured and predicted phases of these elements, in the same method. Most of those were relaxed by a learned potential and then loosely by DFT, which in a few left the potential's cell as it was.", "In our tests the cohesive energies of 22 transition metals missed by 0.4 eV per atom on average, and a compound carries its elements' errors in proportion.", "The states at the Fermi level are averaged over about 0.1 eV.", "A label such as Cr1 counts that element's sites, in the structure's order.", "The formation energy is relative to antiferromagnetic bcc Cr and black P (measured enthalpies usually start from red P or else from white P, which lies higher).", "Our list of phases has no other structure of this formula, so none was compared.", "r²SCAN puts the magnetic metals Cr, Fe and Co too low in energy beside many of their compounds, so one that has been made can seem unstable, most of all where that element is among its competing phases. In our tests, the formation energies of CoSb, Co₂P, Zr₂Co, HfCo₂, FeGe, FeSi and Cr₃Si lay about 0.1 to 0.2 eV per atom above measured ones, but those of Pt's alloys with Cr or Fe (CrPt₃, FePt, FePt₃ and Fe₃Pt) lay about as far below.", "r²SCAN can give a metal moments that are too large, or that the real one lacks, and can choose the wrong order."], "caution": "Some of these results are doubtful; see the notes after them.", "structure": {"cell": {"a": 11.786, "b": 3.417, "c": 8.638, "beta": 123.06}, "sites": [["Cr", "4i", 0.1353, 0, 0.3539], ["Cr", "4i", 0.2441, 0, 0.1367], ["P", "4i", 0.1024, 0, 0.8178], ["P", "4i", 0.3799, 0, 0.4652], ["P", "4i", 0.4, 0, 0.8695]], "relaxed_in": "r²SCAN", "before_relaxation": {"source": "a guess, made by putting other elements into a known structure and scaling its cell", "space_group": "C2/m", "cell": {"a": 12.925, "b": 3.161, "c": 9.321, "beta": 124.7}, "sites": [["Cr", "4i", 0.1494, 0, 0.3658], ["Cr", "4i", 0.2518, 0, 0.1284], ["P", "4i", 0.0869, 0, 0.8155], ["P", "4i", 0.3716, 0, 0.4537], ["P", "4i", 0.3953, 0, 0.8708]]}}, "values": {"formation_energy_eV_per_atom": -0.371, "energy_above_hull_meV_per_atom": 115, "cohesive_energy_eV_per_atom": 3.8, "band_gap_eV": 0.0, "states_at_fermi_level_per_eV_per_atom": 0.18, "unenhanced_sommerfeld_coefficient_mJ_per_K2_per_mol_of_atoms": 0.42, "density_g_per_cm3": 4.49, "volume_Å3_per_atom": 14.58, "magnetic_order": "antiferromagnetic", "kind_of_order_is_decided_in_this_method": true, "net_moment_μB_per_formula_unit": 0.0, "dimensions_of_bonding": 3, "is_polar": false, "nearest_neighbours_Å": {"P–P": 2.2, "Cr–P": 2.31}, "neighbours": {"Cr1": "6 P at 2.35 to 2.49 Å and 3 Cr (1 at 2.79 and 2 at 3.03 Å) [CrP₆ octahedron, angles 83 to 103°]", "Cr2": "6 P at 2.31 to 2.39 Å and 3 Cr (1 at 2.79 and 2 at 2.98 Å) [CrP₆ octahedron, angles 81 to 101°]", "P1": "4 Cr (1 at 2.31, 1 at 2.35 and 2 at 2.36 Å)", "P2": "4 Cr (1 at 2.38, 2 at 2.39 and 1 at 2.49 Å) and 1 P at 2.55 Å", "P3": "1 P at 2.20 Å and 4 Cr (2 at 2.39 and 2 at 2.44 Å)"}, "lowest_mixture_of_other_formulas": [{"formula": "CrP", "space_group": "Pnma", "share_of_atoms": 0.667, "formation_energy_eV_per_atom": -0.571, "structure_is_from": "the Materials Project"}, {"formula": "CrP4", "space_group": "C2/c", "share_of_atoms": 0.333, "formation_energy_eV_per_atom": -0.315, "structure_is_from": "the Materials Project"}], "energy_above_that_mixture_meV_per_atom": 115, "lower_form_from_a_second_start": {"space_group": "C2/m", "cell": {"a": 12.17, "b": 2.963, "c": 8.932, "beta": 124.02}, "sites": [["Cr", "4i", 0.14, 0, 0.3539], ["Cr", "4i", 0.2485, 0, 0.1371], ["P", "4i", 0.0943, 0, 0.8249], ["P", "4i", 0.3733, 0, 0.4579], ["P", "4i", 0.3996, 0, 0.8736]]}}, "notes_on_the_results": {"notes": ["Through its 6 P, each Cr shares a face with 1 Cr, edges with 4 Cr, and corners with 7 Cr (Cr–P–Cr 123 to 132°).", "Started from a learned potential's guess instead, DFT relaxes the crystal into another form, with space group C2/m and 13.35 Å³ per atom, which is 16 meV per atom lower, and which the energy above the hull doesn't count. That form is antiferromagnetic, with moments of up to 1.24 μB within atomic spheres.", "Neighbours in that form: Cr1 has 6 P at 2.31 to 2.44 Å and 5 Cr (3 at 2.89 and 2 at 2.96 Å) [CrP₆ octahedron, angles 79 to 105°]. Cr2 has 6 P (4 at 2.29, 1 at 2.33 and 1 at 2.38 Å) and 5 Cr (2 at 2.88, 1 at 2.89 and 2 at 2.96 Å) [CrP₆ octahedron, angles 80 to 103°]. P1 has 4 Cr (2 at 2.29, 1 at 2.33 and 1 at 2.36 Å). P2 has 4 Cr (2 at 2.31, 1 at 2.38 and 1 at 2.44 Å) and 1 P at 2.73 Å. P3 has 1 P at 2.21 Å and 4 Cr (2 at 2.29 and 2 at 2.34 Å).", "The other values and the later notes are of the crystal, and not of that form.", "Its electrons could fill whole bands, but these overlap the next by at least 1.29 eV."]}, "run_times": {"relaxation_and_ground_state": ["The learned potential PET-OMat, first guess at the structure, which DFT may not use (10 atoms): 13 s on 4 vCPUs (AMD EPYC).", "r²SCAN single point, 6 runs (10 atoms): from 10 s to 19 s (both of those: 81 k-points, spin-polarised) on 4 vCPUs (AMD EPYC), summing to 75 s.", "r²SCAN single point, 90 runs (spin-polarised): from 6 s (10 atoms, 450 k-points, light settings) to 29 s (20 atoms, 405 k-points) on 16 vCPUs (AMD EPYC), summing to 21 min.", "r²SCAN relaxation, 16 runs: from 8 s (10 atoms, 108 k-points, spin-polarised, 2 steps) to 65 s (20 atoms, 160 k-points, spin-polarised, 9 steps) on 16 vCPUs (AMD EPYC), summing to 6.2 min.", "r²SCAN single point with band energies (20 atoms, 405 k-points, bands at 236 k-points, spin-polarised): 67 s on 16 vCPUs (AMD EPYC).", "Together these used 7.6 vCPU-hours."]}}